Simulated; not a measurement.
{"series": "Hf0.5Zr0.5O2 with 4 X on cation sites and 4 Nb on cation sites, in a cell of 32 formula units, stress-free", "what_changes": "the element X", "about": "These values are gathered from the members' own records, and the series may have further members that aren't given here. A pair of members is compared in the methods that have both. The methods disagree on it if two put it in opposite orders, each by more than any stated margin, and it's otherwise too close to tell if one is within that margin. Signs are counted likewise. A percentage is null where the mean size is within the margin. Agreement between methods doesn't show that they're right.", "quantities": [{"quantity": "the monoclinic (P2₁/c) phase's energy over the polar phase's, in meV per formula unit", "methods_and_checks": ["DFT, from structures that the learned potential PET-MAD proposed. Each semilocal functional has its own relaxations, and any other method is a single point on those of r²SCAN+rVV10. The nearest checks against measurements follow, for r²SCAN+rVV10. The tetragonal phase's energy over the monoclinic's at 0 K, against the heats of that change in hot HfO2 and ZrO2: 28% too high on 2 values (mark 30%); the change is 98% off. This missed our marks. Whether the dopants with which one lab found a high remanent polarisation (Y, La, Sr, Ba, Nd, Sm and Er) favour polar over monoclinic HfO2, at 6.25%, more than those with a low one (Al, Ga, In, Mg, Co and Ni): 42 of 42 pairs go the right way. This met our marks. The order within either group wasn't tested. Which way HfO2's phases move with more Y, Sr, Ba, Mg or Ce, against experiment: 5 of 6 go the right way. This met our marks. The wrong one is Mg's."], "members": [{"member": "Al", "r²SCAN+rVV10": -45.0, "r²SCAN": -53.5, "PBEsol": -60.3, "LDA": -53.7, "HSE06": -63.6}, {"member": "Ga", "r²SCAN+rVV10": -39.0, "r²SCAN": -50.4, "PBEsol": -54.0, "LDA": -45.5, "HSE06": -63.4}, {"member": "In", "r²SCAN+rVV10": -26.3, "r²SCAN": -42.0, "PBEsol": -43.2, "LDA": -32.0, "HSE06": -51.9}, {"member": "Sc", "r²SCAN+rVV10": -39.2, "r²SCAN": -55.0, "PBEsol": -56.9, "LDA": -45.8, "HSE06": -64.9}, {"member": "Y", "r²SCAN+rVV10": -20.0, "r²SCAN": -35.4, "PBEsol": -38.7, "LDA": -26.8, "HSE06": -44.6}, {"member": "La", "note": "The polar phase isn't kept in r²SCAN.", "r²SCAN+rVV10": 10.0, "PBEsol": -10.8, "LDA": 1.6, "HSE06": -21.0}, {"member": "Gd", "r²SCAN+rVV10": -14.2, "r²SCAN": -29.0, "PBEsol": -33.1, "LDA": -21.5, "HSE06": -37.0}, {"member": "Lu", "r²SCAN+rVV10": -27.1, "r²SCAN": -42.9, "PBEsol": -45.3, "LDA": -34.1, "HSE06": -51.3}], "agreement": {"margin": 2.0, "all methods": {"on_each_member's_sign": {"agree": 7, "disagree": 1}, "on_each_pair's_order": {"agree": 24, "disagree": 0, "too_close_to_tell": 4}}, "PBEsol against r²SCAN+rVV10": {"on_each_member's_sign": {"agree": 7, "disagree": 1}, "on_each_pair's_order": {"agree": 26, "disagree": 0, "too_close_to_tell": 2}, "mean_difference": -17.7, "mean_absolute_difference_as_percent_of_the_mean_size": 64.1, "mean_absolute_difference_in_changes_between_members_as_percent_of_their_mean_size": 11.4}, "LDA against r²SCAN+rVV10": {"on_each_member's_sign": {"agree": 7, "disagree": 0, "too_close_to_tell": 1}, "on_each_pair's_order": {"agree": 26, "disagree": 0, "too_close_to_tell": 2}, "mean_difference": -7.12, "mean_absolute_difference_as_percent_of_the_mean_size": 25.8, "mean_absolute_difference_in_changes_between_members_as_percent_of_their_mean_size": 5.8}, "HSE06 against r²SCAN+rVV10": {"on_each_member's_sign": {"agree": 7, "disagree": 1}, "on_each_pair's_order": {"agree": 24, "disagree": 0, "too_close_to_tell": 4}, "mean_difference": -24.6, "mean_absolute_difference_as_percent_of_the_mean_size": 89.2, "mean_absolute_difference_in_changes_between_members_as_percent_of_their_mean_size": 18.6}, "r²SCAN against r²SCAN+rVV10": {"on_each_member's_sign": {"agree": 7, "disagree": 0}, "on_each_pair's_order": {"agree": 18, "disagree": 0, "too_close_to_tell": 3}, "mean_difference": -13.9, "mean_absolute_difference_as_percent_of_the_mean_size": 46.2, "mean_absolute_difference_in_changes_between_members_as_percent_of_their_mean_size": 22.0}}}, {"quantity": "the tetragonal (P4₂/nmc) phase's energy over the polar phase's, in meV per formula unit", "methods_and_checks": ["DFT, from structures that the learned potential PET-MAD proposed. Each semilocal functional has its own relaxations, and any other method is a single point on those of r²SCAN+rVV10. The nearest checks against measurements follow, for r²SCAN+rVV10. The tetragonal phase's energy over the monoclinic's at 0 K, against the heats of that change in hot HfO2 and ZrO2: 28% too high on 2 values (mark 30%); the change is 98% off. This missed our marks. Whether the dopants with which one lab found a high remanent polarisation (Y, La, Sr, Ba, Nd, Sm and Er) favour polar over monoclinic HfO2, at 6.25%, more than those with a low one (Al, Ga, In, Mg, Co and Ni): 42 of 42 pairs go the right way. This met our marks. The order within either group wasn't tested. Which way HfO2's phases move with more Y, Sr, Ba, Mg or Ce, against experiment: 5 of 6 go the right way. This met our marks. The wrong one is Mg's."], "members": [{"member": "Al", "note": "No value, as the tetragonal phase relaxed to a structure nearer to the polar phase."}, {"member": "Ga", "note": "Its own record lists a doubt. The cell that is listed as tetragonal is so only on average. It has distorted with the cell's own period, and only 50% of the Hf and Zr that could have eight bonds keep them. An undistorted tetragonal phase would lie higher.", "r²SCAN+rVV10": -14.8, "r²SCAN": -16.7, "PBEsol": -10.5, "LDA": -12.8, "HSE06": -20.2}, {"member": "In", "r²SCAN+rVV10": 36.5, "r²SCAN": 32.7, "PBEsol": 33.9, "LDA": 33.8, "HSE06": 30.0}, {"member": "Sc", "r²SCAN+rVV10": 42.1, "r²SCAN": 40.6, "PBEsol": 41.2, "LDA": 30.5, "HSE06": 38.0}, {"member": "Y", "r²SCAN+rVV10": -7.6, "r²SCAN": -6.5, "PBEsol": -4.5, "LDA": -10.7, "HSE06": -9.5}, {"member": "La", "note": "The polar phase isn't kept in r²SCAN.", "r²SCAN+rVV10": -39.3, "PBEsol": -35.8, "LDA": -41.0, "HSE06": -41.8}, {"member": "Gd", "r²SCAN+rVV10": -16.7, "r²SCAN": -15.7, "PBEsol": -13.1, "LDA": -18.6, "HSE06": -20.0}, {"member": "Lu", "r²SCAN+rVV10": 8.7, "r²SCAN": 9.1, "PBEsol": 10.8, "LDA": 6.3, "HSE06": 3.1}], "agreement": {"margin": 2.0, "all methods": {"on_each_member's_sign": {"agree": 7, "disagree": 0}, "on_each_pair's_order": {"agree": 19, "disagree": 1, "too_close_to_tell": 1}}, "PBEsol against r²SCAN+rVV10": {"on_each_member's_sign": {"agree": 7, "disagree": 0}, "on_each_pair's_order": {"agree": 20, "disagree": 0, "too_close_to_tell": 1}, "mean_difference": 1.87, "mean_absolute_difference_as_percent_of_the_mean_size": 12.1, "mean_absolute_difference_in_changes_between_members_as_percent_of_their_mean_size": 8.3}, "LDA against r²SCAN+rVV10": {"on_each_member's_sign": {"agree": 7, "disagree": 0}, "on_each_pair's_order": {"agree": 19, "disagree": 1, "too_close_to_tell": 1}, "mean_difference": -3.06, "mean_absolute_difference_as_percent_of_the_mean_size": 15.3, "mean_absolute_difference_in_changes_between_members_as_percent_of_their_mean_size": 11.9}, "HSE06 against r²SCAN+rVV10": {"on_each_member's_sign": {"agree": 7, "disagree": 0}, "on_each_pair's_order": {"agree": 20, "disagree": 0, "too_close_to_tell": 1}, "mean_difference": -4.19, "mean_absolute_difference_as_percent_of_the_mean_size": 17.7, "mean_absolute_difference_in_changes_between_members_as_percent_of_their_mean_size": 5.9}, "r²SCAN against r²SCAN+rVV10": {"on_each_member's_sign": {"agree": 6, "disagree": 0}, "on_each_pair's_order": {"agree": 14, "disagree": 0, "too_close_to_tell": 1}, "mean_difference": -0.783, "mean_absolute_difference_as_percent_of_the_mean_size": 7.7, "mean_absolute_difference_in_changes_between_members_as_percent_of_their_mean_size": 7.6}}}, {"quantity": "the polar phase's gap, in eV", "methods_and_checks": ["DFT, from structures that the learned potential PET-MAD proposed. Each semilocal functional has its own relaxations, and any other method is a single point on those of r²SCAN+rVV10. The gap counts a defect's level. The nearest checks against measurements follow. The HSE06 gap, against a film of Hf0.5Zr0.5O2: 6% too high on 1 value (mark 10%). This met our marks."], "members": [{"member": "Al", "r²SCAN+rVV10": 3.47, "r²SCAN": 3.55, "PBEsol": 3.07, "LDA": 2.98, "HSE06": 4.59}, {"member": "Ga", "r²SCAN+rVV10": 3.41, "r²SCAN": 3.58, "PBEsol": 3.01, "LDA": 2.99, "HSE06": 4.54}, {"member": "In", "r²SCAN+rVV10": 3.48, "r²SCAN": 3.5, "PBEsol": 3.06, "LDA": 3.07, "HSE06": 4.59}, {"member": "Sc", "r²SCAN+rVV10": 3.45, "r²SCAN": 3.47, "PBEsol": 3.04, "LDA": 3.04, "HSE06": 4.54}, {"member": "Y", "r²SCAN+rVV10": 3.46, "r²SCAN": 3.49, "PBEsol": 3.04, "LDA": 3.05, "HSE06": 4.55}, {"member": "La", "note": "The polar phase isn't kept in r²SCAN.", "r²SCAN+rVV10": 3.43, "PBEsol": 3.02, "LDA": 2.99, "HSE06": 4.53}, {"member": "Gd", "r²SCAN+rVV10": 3.47, "r²SCAN": 3.49, "PBEsol": 3.05, "LDA": 3.05, "HSE06": 4.55}, {"member": "Lu", "r²SCAN+rVV10": 3.37, "r²SCAN": 3.41, "PBEsol": 2.99, "LDA": 2.97, "HSE06": 4.53}], "agreement": {"margin": 0.03, "all methods": {"on_each_member's_sign": {"agree": 8, "disagree": 0}, "on_each_pair's_order": {"agree": 2, "disagree": 8, "too_close_to_tell": 18}}, "PBEsol against r²SCAN+rVV10": {"on_each_member's_sign": {"agree": 8, "disagree": 0}, "on_each_pair's_order": {"agree": 10, "disagree": 0, "too_close_to_tell": 18}, "mean_difference": -0.408, "mean_absolute_difference_as_percent_of_the_mean_size": 11.8, "mean_absolute_difference_in_changes_between_members_as_percent_of_their_mean_size": 36.7}, "LDA against r²SCAN+rVV10": {"on_each_member's_sign": {"agree": 8, "disagree": 0}, "on_each_pair's_order": {"agree": 10, "disagree": 0, "too_close_to_tell": 18}, "mean_difference": -0.425, "mean_absolute_difference_as_percent_of_the_mean_size": 12.3, "mean_absolute_difference_in_changes_between_members_as_percent_of_their_mean_size": 68.3}, "HSE06 against r²SCAN+rVV10": {"on_each_member's_sign": {"agree": 8, "disagree": 0}, "on_each_pair's_order": {"agree": 6, "disagree": 0, "too_close_to_tell": 22}, "mean_difference": 1.11, "mean_absolute_difference_as_percent_of_the_mean_size": 32.2, "mean_absolute_difference_in_changes_between_members_as_percent_of_their_mean_size": 71.7}, "r²SCAN against r²SCAN+rVV10": {"on_each_member's_sign": {"agree": 7, "disagree": 0}, "on_each_pair's_order": {"agree": 6, "disagree": 4, "too_close_to_tell": 11}, "mean_difference": 0.0543, "mean_absolute_difference_as_percent_of_the_mean_size": 1.6, "mean_absolute_difference_in_changes_between_members_as_percent_of_their_mean_size": 125.5}}}, {"quantity": "the barrier to uniform reversal by the tetragonal structure, in meV per formula unit", "methods_and_checks": ["DFT, from structures that the learned potential PET-MAD proposed. Each semilocal functional has its own relaxations, and any other method is a single point on those of r²SCAN+rVV10. A barrier is its top over the starting state, so it leaves out the larger climb from any lower structure on the way. Barriers have no measured values. The nearest checks against measurements follow, for r²SCAN+rVV10. The steepest slope of a uniform reversal's energy against its polarisation, on the route where it's least, against the coercive fields along c of (111) HfO2 films with Ce, Y or Zr: 7.7 times as large on 5 values (mark 50%). This missed our marks. Films switch by nuclei and moving walls."], "members": [{"member": "Al", "note": "No value, as the reversed state relaxed to a structure nearer to the Pbcn phase."}, {"member": "Ga", "note": "Its own record lists a doubt. In r²SCAN, the reversed state of the route by the tetragonal structure relaxed to a structure nearer to the Pbcn phase.", "r²SCAN+rVV10": 15.2, "PBEsol": 16.0, "LDA": 17.6, "HSE06": 10.1}, {"member": "In", "r²SCAN+rVV10": 49.9, "r²SCAN": 46.9, "PBEsol": 48.4, "LDA": 48.4, "HSE06": 43.5}, {"member": "Sc", "note": "Its own record lists a doubt. In LDA the band by the tetragonal structure settled on another way than in r²SCAN+rVV10, so its top (59.1 meV per formula unit) isn't counted as this route's barrier.", "r²SCAN+rVV10": 53.7, "r²SCAN": 52.0, "PBEsol": 52.7, "HSE06": 48.0}, {"member": "Y", "r²SCAN+rVV10": 33.9, "r²SCAN": 31.1, "PBEsol": 34.4, "LDA": 34.8, "HSE06": 30.4}, {"member": "La", "note": "The polar phase isn't kept in r²SCAN.", "r²SCAN+rVV10": 13.1, "PBEsol": 12.9, "LDA": 20.8, "HSE06": 8.6}, {"member": "Gd", "r²SCAN+rVV10": 28.1, "r²SCAN": 25.2, "PBEsol": 28.7, "LDA": 30.5, "HSE06": 24.0}, {"member": "Lu", "r²SCAN+rVV10": 44.2, "r²SCAN": 40.9, "PBEsol": 43.9, "LDA": 45.6, "HSE06": 38.2}], "agreement": {"margin": 2.0, "all methods": {"on_each_member's_sign": {"agree": 7, "disagree": 0}, "on_each_pair's_order": {"agree": 20, "disagree": 1}}, "PBEsol against r²SCAN+rVV10": {"on_each_member's_sign": {"agree": 7, "disagree": 0}, "on_each_pair's_order": {"agree": 21, "disagree": 0}, "mean_difference": -0.157, "mean_absolute_difference_as_percent_of_the_mean_size": 2.1, "mean_absolute_difference_in_changes_between_members_as_percent_of_their_mean_size": 5.3}, "HSE06 against r²SCAN+rVV10": {"on_each_member's_sign": {"agree": 7, "disagree": 0}, "on_each_pair's_order": {"agree": 20, "disagree": 0, "too_close_to_tell": 1}, "mean_difference": -5.04, "mean_absolute_difference_as_percent_of_the_mean_size": 14.8, "mean_absolute_difference_in_changes_between_members_as_percent_of_their_mean_size": 6.6}, "LDA against r²SCAN+rVV10": {"on_each_member's_sign": {"agree": 6, "disagree": 0}, "on_each_pair's_order": {"agree": 14, "disagree": 1}, "mean_difference": 2.22, "mean_absolute_difference_as_percent_of_the_mean_size": 8.8, "mean_absolute_difference_in_changes_between_members_as_percent_of_their_mean_size": 18.6}, "r²SCAN against r²SCAN+rVV10": {"on_each_member's_sign": {"agree": 5, "disagree": 0}, "on_each_pair's_order": {"agree": 10, "disagree": 0}, "mean_difference": -2.74, "mean_absolute_difference_as_percent_of_the_mean_size": 6.5, "mean_absolute_difference_in_changes_between_members_as_percent_of_their_mean_size": 5.1}}}, {"quantity": "the barrier to uniform reversal across the cation planes, in meV per formula unit", "methods_and_checks": ["DFT, from structures that the learned potential PET-MAD proposed. Each semilocal functional has its own relaxations, and any other method is a single point on those of r²SCAN+rVV10. A barrier is its top over the starting state, so it leaves out the larger climb from any lower structure on the way. Barriers have no measured values. The nearest checks against measurements follow, for r²SCAN+rVV10. The steepest slope of a uniform reversal's energy against its polarisation, on the route where it's least, against the coercive fields along c of (111) HfO2 films with Ce, Y or Zr: 7.7 times as large on 5 values (mark 50%). This missed our marks. Films switch by nuclei and moving walls."], "members": [{"member": "Al", "note": "No value, as the reversed state relaxed to a structure nearer to the tetragonal phase."}, {"member": "Ga", "note": "No value, as the reversed state relaxed to a structure nearer to the tetragonal phase."}, {"member": "In", "r²SCAN+rVV10": 131.4, "r²SCAN": 143.5, "PBEsol": 132.9, "LDA": 130.4, "HSE06": 159.4}, {"member": "Sc", "r²SCAN+rVV10": 132.4, "r²SCAN": 143.8, "PBEsol": 133.9, "LDA": 131.8, "HSE06": 160.5}, {"member": "Y", "r²SCAN+rVV10": 127.5, "r²SCAN": 138.9, "PBEsol": 130.3, "LDA": 129.0, "HSE06": 156.3}, {"member": "La", "note": "The polar phase isn't kept in r²SCAN.", "r²SCAN+rVV10": 108.9, "PBEsol": 111.8, "LDA": 111.2, "HSE06": 134.3}, {"member": "Gd", "r²SCAN+rVV10": 119.0, "r²SCAN": 130.6, "PBEsol": 122.1, "LDA": 120.8, "HSE06": 147.3}, {"member": "Lu", "r²SCAN+rVV10": 134.1, "r²SCAN": 145.9, "PBEsol": 137.3, "LDA": 136.2, "HSE06": 162.4}], "agreement": {"margin": 2.0, "all methods": {"on_each_member's_sign": {"agree": 6, "disagree": 0}, "on_each_pair's_order": {"agree": 12, "disagree": 0, "too_close_to_tell": 3}}, "PBEsol against r²SCAN+rVV10": {"on_each_member's_sign": {"agree": 6, "disagree": 0}, "on_each_pair's_order": {"agree": 13, "disagree": 0, "too_close_to_tell": 2}, "mean_difference": 2.5, "mean_absolute_difference_as_percent_of_the_mean_size": 2.0, "mean_absolute_difference_in_changes_between_members_as_percent_of_their_mean_size": 7.9}, "LDA against r²SCAN+rVV10": {"on_each_member's_sign": {"agree": 6, "disagree": 0}, "on_each_pair's_order": {"agree": 12, "disagree": 0, "too_close_to_tell": 3}, "mean_difference": 1.02, "mean_absolute_difference_as_percent_of_the_mean_size": 1.2, "mean_absolute_difference_in_changes_between_members_as_percent_of_their_mean_size": 14.6}, "HSE06 against r²SCAN+rVV10": {"on_each_member's_sign": {"agree": 6, "disagree": 0}, "on_each_pair's_order": {"agree": 13, "disagree": 0, "too_close_to_tell": 2}, "mean_difference": 27.8, "mean_absolute_difference_as_percent_of_the_mean_size": 22.2, "mean_absolute_difference_in_changes_between_members_as_percent_of_their_mean_size": 10.6}, "r²SCAN against r²SCAN+rVV10": {"on_each_member's_sign": {"agree": 5, "disagree": 0}, "on_each_pair's_order": {"agree": 8, "disagree": 0, "too_close_to_tell": 2}, "mean_difference": 11.7, "mean_absolute_difference_as_percent_of_the_mean_size": 9.0, "mean_absolute_difference_in_changes_between_members_as_percent_of_their_mean_size": 5.1}}}, {"quantity": "the barrier on the lowest free path found, in meV per formula unit", "methods_and_checks": ["DFT, from structures that the learned potential PET-MAD proposed. Each semilocal functional has its own relaxations, and any other method is a single point on those of r²SCAN+rVV10. A barrier is its top over the starting state, so it leaves out the larger climb from any lower structure on the way. On a free path the rows of atoms needn't reverse in step, so its barrier depends on the cell's size. The main method is r²SCAN+rVV10. The other methods have only the saddle that is highest in the main one. Barriers have no measured values. The nearest checks against measurements follow, for r²SCAN+rVV10. The steepest slope of a uniform reversal's energy against its polarisation, on the route where it's least, against the coercive fields along c of (111) HfO2 films with Ce, Y or Zr: 7.7 times as large on 5 values (mark 50%). This missed our marks. Films switch by nuclei and moving walls."], "members": [{"member": "Al", "note": "No value, for a reason that its own record gives."}, {"member": "Ga", "note": "Not every route had a reversed state to search towards. Its own record lists a doubt. The structure found as the free path's top lies no higher than an end of its path in HSE06 (-1.9 meV per formula unit), so it's no top there, and isn't given as a barrier. The free path's top lies at -0.17 eV a cell in PET-MAD and 0.17 in r²SCAN+rVV10, where an atom has moved 0.14 Å from the path. So the search is a poor guide here, and it wasn't tested that this saddle still joins the two states.", "r²SCAN+rVV10": 5.2, "r²SCAN": 2.8, "PBEsol": 6.3, "LDA": 9.5}, {"member": "In", "r²SCAN+rVV10": 42.0, "r²SCAN": 37.6, "PBEsol": 39.9, "LDA": 40.6}, {"member": "Sc", "r²SCAN+rVV10": 48.6, "r²SCAN": 44.4, "PBEsol": 46.8, "LDA": 48.5, "HSE06": 41.1}, {"member": "Y", "note": "Its own record lists a doubt. On the free path HSE06 has only a point at the r²SCAN+rVV10 top, and is much lower there. Its own top may lie elsewhere on that path and be higher.", "r²SCAN+rVV10": 21.5, "r²SCAN": 16.9, "PBEsol": 22.3, "LDA": 25.3, "HSE06": 13.5}, {"member": "La", "note": "No value, for a reason that its own record gives."}, {"member": "Gd", "note": "Its own record lists a doubt. On the free path HSE06 has only a point at the r²SCAN+rVV10 top, and is much lower there. Its own top may lie elsewhere on that path and be higher.", "r²SCAN+rVV10": 15.3, "r²SCAN": 9.9, "PBEsol": 16.5, "LDA": 20.2, "HSE06": 5.4}, {"member": "Lu", "r²SCAN+rVV10": 33.6, "r²SCAN": 29.1, "PBEsol": 33.6, "LDA": 35.9, "HSE06": 23.6}]}, {"quantity": "the polarisation that reverses by the tetragonal structure, in μC/cm²", "methods_and_checks": ["DFT, from structures that the learned potential PET-MAD proposed. Each semilocal functional has its own relaxations, and any other method is a single point on those of r²SCAN+rVV10. The nearest checks against measurements follow, for r²SCAN+rVV10. The polarisation by the tetragonal route, against spontaneous ones inferred from Y-doped HfO2 films: 12% off on 3 values (mark 20%). This met our marks. That polarisation, against √3 times the remanent one of (111) HfO2 films with Ce, Y or Zr: 2.1 times as large on 5 values (mark 20%); the changes are 46% off; 2 of 2 go the right way. This missed our marks. A remanent value counts only the part of a film that is polar and switches."], "members": [{"member": "Al", "note": "No value, as the reversed state relaxed to a structure nearer to the Pbcn phase."}, {"member": "Ga", "note": "Its own record lists a doubt. In r²SCAN, the reversed state of the route by the tetragonal structure relaxed to a structure nearer to the Pbcn phase.", "PBEsol": 35.8, "LDA": 44.2}, {"member": "In", "r²SCAN+rVV10": 53.4, "r²SCAN": 50.2, "PBEsol": 53.4, "LDA": 56.4}, {"member": "Sc", "r²SCAN+rVV10": 55.1, "r²SCAN": 52.5, "PBEsol": 55.6, "LDA": 58.2}, {"member": "Y", "r²SCAN+rVV10": 53.0, "r²SCAN": 50.2, "PBEsol": 53.5, "LDA": 56.1}, {"member": "La", "note": "The polar phase isn't kept in r²SCAN.", "r²SCAN+rVV10": 48.8, "PBEsol": 48.8, "LDA": 50.5}, {"member": "Gd", "r²SCAN+rVV10": 52.6, "r²SCAN": 49.4, "PBEsol": 53.1, "LDA": 55.8}, {"member": "Lu", "r²SCAN+rVV10": 54.2, "r²SCAN": 51.6, "PBEsol": 54.7, "LDA": 57.2}]}, {"quantity": "the polarisation that reverses across the cation planes, in μC/cm²", "methods_and_checks": ["DFT, from structures that the learned potential PET-MAD proposed. Each semilocal functional has its own relaxations, and any other method is a single point on those of r²SCAN+rVV10. The nearest checks against measurements follow, for r²SCAN+rVV10. The polarisation by the tetragonal route, against spontaneous ones inferred from Y-doped HfO2 films: 12% off on 3 values (mark 20%). This met our marks. That polarisation, against √3 times the remanent one of (111) HfO2 films with Ce, Y or Zr: 2.1 times as large on 5 values (mark 20%); the changes are 46% off; 2 of 2 go the right way. This missed our marks. A remanent value counts only the part of a film that is polar and switches."], "members": [{"member": "Al", "note": "No value, as the reversed state relaxed to a structure nearer to the tetragonal phase."}, {"member": "Ga", "note": "No value, as the reversed state relaxed to a structure nearer to the tetragonal phase."}, {"member": "In", "r²SCAN+rVV10": 67.6, "r²SCAN": 69.9, "PBEsol": 67.7, "LDA": 66.9}, {"member": "Sc", "r²SCAN+rVV10": 67.3, "r²SCAN": 68.9, "PBEsol": 66.9, "LDA": 66.4}, {"member": "Y", "r²SCAN+rVV10": 67.0, "r²SCAN": 69.1, "PBEsol": 66.9, "LDA": 66.3}, {"member": "La", "note": "The polar phase isn't kept in r²SCAN.", "r²SCAN+rVV10": 68.7, "PBEsol": 69.6, "LDA": 67.8}, {"member": "Gd", "r²SCAN+rVV10": 66.7, "r²SCAN": 69.1, "PBEsol": 66.7, "LDA": 66.0}, {"member": "Lu", "r²SCAN+rVV10": 66.7, "r²SCAN": 68.4, "PBEsol": 66.4, "LDA": 65.9}], "agreement": {"margin": 0.3, "all methods": {"on_each_member's_sign": {"agree": 6, "disagree": 0}, "on_each_pair's_order": {"agree": 9, "disagree": 0, "too_close_to_tell": 6}}, "PBEsol against r²SCAN+rVV10": {"on_each_member's_sign": {"agree": 6, "disagree": 0}, "on_each_pair's_order": {"agree": 9, "disagree": 0, "too_close_to_tell": 6}, "mean_difference": 0.0333, "mean_absolute_difference_as_percent_of_the_mean_size": 0.4, "mean_absolute_difference_in_changes_between_members_as_percent_of_their_mean_size": 60.0}, "LDA against r²SCAN+rVV10": {"on_each_member's_sign": {"agree": 6, "disagree": 0}, "on_each_pair's_order": {"agree": 10, "disagree": 0, "too_close_to_tell": 5}, "mean_difference": -0.783, "mean_absolute_difference_as_percent_of_the_mean_size": 1.2, "mean_absolute_difference_in_changes_between_members_as_percent_of_their_mean_size": 13.1}, "r²SCAN against r²SCAN+rVV10": {"on_each_member's_sign": {"agree": 5, "disagree": 0}, "on_each_pair's_order": {"agree": 4, "disagree": 0, "too_close_to_tell": 6}, "mean_difference": 2.02, "mean_absolute_difference_as_percent_of_the_mean_size": 3.0, "mean_absolute_difference_in_changes_between_members_as_percent_of_their_mean_size": 91.7}}}]}